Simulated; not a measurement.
{"formula": "Ru4PtGa5", "space_group": "P4/mmm", "property": "optical response and colour of a metal", "method": {"name": "r²SCAN", "program": "dft", "known_error": "In our tests on 21 metals, its reflectance near 633 nm missed the measured one by 4 percentage points in the median, but by 19 to 28 in copper, TiN and AuAl₂, and in an earlier test by 38 in VN."}, "notes": ["The spectrum is that of independent particles, without local fields or spin–orbit coupling. The free electrons' damping isn't calculated, but taken as 0.1 eV. The transitions between bands are smeared by 0.1 eV, and their lifetimes, which would smooth peaks and dips, are left out.", "A reflectance is a flat surface's at normal incidence, and the colour is that of its mirror reflection in daylight. They and ε are means over polarisations. The film is free-standing and has that mean ε, and the sunlight is AM1.5G. The sphere is far smaller than the wavelength, and a value for a range is a mean over photon energy. The dip is the lowest clear local minimum from 390 to 750 nm, and its place is only rough.", "These are the figures of the magnetic order that is given, and can change much with that order. The plasma energy and colour can be far off if the moments are false.", "The lowest plasmon is taken as the first energy at which ε₁ rises through zero with an ε₂ under 2, or under 5 if that zero is sharp. The strongest peak of energy loss can lie far higher. Over 8 eV ε₁ often grazes zero, so the plasmon can be many eV wide, and another zero could have counted. Its energy hasn't been tested against measurement."], "caution": "The crystal's structure or ground state is in some doubt; see the notes after the results.", "values": {"unscreened_plasma_energy_of_free_electrons_eV": 5.75, "least_unscreened_plasma_energy_over_polarisations_eV": 4.35, "polarisation_of_plasmon_and_onset": "across c", "lowest_plasmon_eV": 19.58, "interband_onset_eV": null, "reflectance_percent": {"450 nm": 46, "550 nm": 40, "633 nm": 36, "650 nm": 36}, "permittivity_at_633_nm": {"ε1": 3.0, "ε2": 9.0}, "dip_in_reflectance": {"wavelength_nm": 640, "reflectance_percent": 36}, "interband_ε2": {"0.5 eV": 57, "0.75 eV": 28, "1 eV": 17, "1.25 eV": 8.6, "1.5 eV": 7.3, "2 eV": 9.0, "3 eV": 12, "5 eV": 6.3}, "colour_CIELAB": {"L*": 69, "a*": -2, "b*": -6, "C*": 7}, "sunlight_absorbed_by_an_opaque_piece_percent": 41, "daylight_through_a_10_nm_film_percent": 36, "width_of_hyperbolic_range_eV": 0.0, "absorption_of_a_small_sphere_in_water_um2_per_um3": {"400 to 700 nm": 17, "700 to 1350 nm": 9.6}, "mean_interband_ε2_from_800_to_2500_nm": 19}, "structure": {"cell": {"a": 3.027, "c": 14.947}, "sites": [["Ru", "2g", 0, 0, 0.2003], ["Ru", "2g", 0, 0, 0.4006], ["Pt", "1a", 0, 0, 0], ["Ga", "1d", 0.5, 0.5, 0.5], ["Ga", "2h", 0.5, 0.5, 0.109], ["Ga", "2h", 0.5, 0.5, 0.3027]], "relaxed_in": "r²SCAN", "starting_structure": "a calculated one from the Alexandria database"}, "ground_state": {"method": "r²SCAN", "program": "dft", "energy_above_hull_meV_per_atom": 37, "magnetic_order": "ferromagnetic", "kind_of_order_is_decided_in_this_method": false}, "notes_on_the_results": {"notes": ["The free electrons' plasma energy is 5.75 eV (6.3 across c and 4.3 along c). The plasmon is given for light polarised across c, where the crystal conducts best. That polarisation's ε₁ first rises through zero at 1.86 eV, but with an ε₂ of 8.0 that is too damped to count as a plasmon. The lowest zero that is sharp, or has little loss, is the plasmon at 19.58 eV.", "Up to 8 eV, the mean ε₂ of the transitions between bands has local peaks of 14 at 2.6 eV and 11 at 7.2 eV. For light polarised across c, the ε₂ of the transitions between bands is already over 1 at 0.3 eV, the lowest energy that is looked at, so no onset is given. A clear window, in which it stays under 1 just above the plasmon, is looked for only where the plasmon lies under 5 eV.", "Between 0.5 and 5 eV, a small sphere of it in water absorbs with its most prominent peak at 4.72 eV, where its cross-section for each volume is 54 μm² per μm³ and ε is −1.3 + 7.0i for the polarisation that absorbs most. The sphere's plasmon needs ε₁ near −3.5 and a small ε₂.", "From 4.42 eV to 4.88 eV, ε₁ is negative for one polarisation and positive for another, and that is the widest of several such stretches. But to count as hyperbolic it has to be larger in size than ε₂ in both, and no such range is 0.05 eV wide. Within that stretch it comes nearest at 4.70 eV, where ε is 1.5 + 6.6i across c and −1.5 + 7.2i along c.", "The remaining notes are on the crystal's structure and ground state.", "The magnetic order is undecided, since the lowest states are too close to rank with confidence. DFT often gives a metal weak moments that the real one lacks, so this one's may not be real."]}, "run_times": {"this_property": ["r²SCAN single point with independent-particle optics (10 atoms, 676 k-points, 338-point k-mesh for the optics, 144 bands, k·p interpolation between the k-points, spin-polarised): 48 s on 16 vCPUs (AMD EPYC)."]}}